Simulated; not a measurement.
{"formula": "MgCdO2", "space_group": "Cm", "property": "Seebeck coefficient against doping and temperature", "of": {"carriers": "electrons"}, "method": {"name": "Boltzmann equation at a constant relaxation time, on r²SCAN's bands with spin–orbit coupling", "program": "The DFT code and BoltzTraP2 26.3.1", "known_error": "In our only tests with gaps over 1 eV in r²SCAN, on three oxides and TiCoSb, whose gaps reach 2.2 eV, it fell short of all 14 measured coefficients, typically by a third."}, "notes": ["BoltzTraP2 interpolated the bands from 259 k-points that symmetry leaves distinct, and misses further points near the edges by about 1 meV.", "Each mass is that of one parabolic band with as many electrons and the same conductivity or Seebeck coefficient.", "The values without an axis are for grains of all orientations side by side. In so low a symmetry the axes are the conductivity's principal ones, which are found anew at each doping and temperature.", "While one sign of carrier conducts, the coefficient depends on how the relaxation time changes with energy, and not on its length. The second set of values has scattering in proportion to the density of states, which in doped crystals missed measurements by more, nearly always falling short, and sometimes had the wrong sign.", "The highest power factor is sought among the dopings of 10¹⁷ to 10²¹ per cm³ that give the coefficient the carriers' own sign, and leave the Fermi level within 0.5 eV of the gap.", "Doping only moves the Fermi level in the static crystal's bands, which is crude at 10²¹ per cm³. Phonon drag and polarons are left out, and whether the crystal can be so doped or so heated isn't calculated.", "The remaining notes are on the crystal's structure and ground state.", "The gap of an oxide of Zn, Cd, In or tetravalent Sn in r²SCAN is often half the real one."], "caution": "Some of these results are doubtful; see the notes after them.", "values": {"net_doping_per_cm3": [1e+18, 1e+19, 1e+20, 1e+21], "seebeck_coefficient_microvolt_per_K": {"300 K": [-326, -146, -41, null], "600 K": [-418, -227, -79, null], "900 K": [-473, -279, -114, null]}, "seebeck_coefficient_with_scattering_by_density_of_states_microvolt_per_K": {"300 K": [-275, -106, -20, null], "600 K": [-365, -177, -44, null], "900 K": [-417, -224, -68, null]}, "seebeck_coefficient_by_axis_microvolt_per_K": {"best conducting": {"300 K": [-327, -147, -41, null], "600 K": [-418, -227, -80, null], "900 K": [-474, -280, -114, null]}, "second": {"300 K": [-326, -146, -40, null], "600 K": [-417, -226, -78, null], "900 K": [-472, -278, -112, null]}, "third": {"300 K": [-327, -147, -41, null], "600 K": [-418, -227, -80, null], "900 K": [-474, -280, -114, null]}}, "conductivity_over_relaxation_time_1e18_per_ohm_m_s": {"300 K": [0.1, 0.98, 8.4, null], "600 K": [0.095, 0.93, 8.3, null], "900 K": [0.09, 0.89, 8.1, null]}, "conductivity_over_relaxation_time_by_axis_1e18_per_ohm_m_s": {"best conducting": {"300 K": [0.1, 1.0, 8.8, null], "600 K": [0.098, 0.96, 8.6, null], "900 K": [0.093, 0.92, 8.4, null]}, "second": {"300 K": [0.1, 1.0, 8.5, null], "600 K": [0.097, 0.95, 8.4, null], "900 K": [0.091, 0.9, 8.1, null]}, "third": {"300 K": [0.095, 0.93, 8.0, null], "600 K": [0.09, 0.88, 7.9, null], "900 K": [0.085, 0.84, 7.7, null]}}, "undoped_seebeck_coefficient_microvolt_per_K": {"900 K": -668}, "undoped_seebeck_coefficient_with_scattering_by_density_of_states_microvolt_per_K": {"900 K": -778}, "undoped_seebeck_coefficient_by_axis_microvolt_per_K": {"best conducting": {"900 K": -438}, "second": {"900 K": -811}, "third": {"900 K": -820}}, "undoped_conductivity_over_relaxation_time_1e18_per_ohm_m_s": {"900 K": 0.0014}, "undoped_conductivity_over_relaxation_time_by_axis_1e18_per_ohm_m_s": {"best conducting": {"900 K": 0.0017}, "second": {"900 K": 0.0014}, "third": {"900 K": 0.0012}}, "undoped_carriers_of_each_sign_per_cm3": {"900 K": 1.4e+16}, "fermi_level_above_the_conduction_band_bottom_eV": {"300 K": [-0.03, 0.05, 0.26, null], "600 K": [-0.12, 0.01, 0.25, null], "900 K": [-0.23, -0.04, 0.23, null]}, "conductivity_mass_in_electron_masses": {"300 K": [0.28, 0.29, 0.33, null], "600 K": [0.3, 0.3, 0.34, null], "900 K": [0.31, 0.32, 0.35, null]}, "seebeck_mass_in_electron_masses": {"300 K": [0.27, 0.27, 0.29, null], "600 K": [0.28, 0.28, 0.3, null], "900 K": [0.28, 0.29, 0.3, null]}, "highest_power_factor_over_relaxation_time_1e10_W_per_m_K2_s": {"300 K": 2.1, "600 K": 5.8, "900 K": 11}, "doping_at_that_power_factor_per_cm3": {"300 K": 1e+19, "600 K": 4e+19, "900 K": 7e+19}, "seebeck_coefficient_at_that_power_factor_microvolt_per_K": {"300 K": -134, "600 K": -135, "900 K": -134}, "gap_of_these_bands_eV": 1.46}, "structure": {"cell": {"a": 11.229, "b": 3.363, "c": 5.952, "beta": 99.67}, "sites": [["Mg", "2a", 0, 0, 0], ["Mg", "2a", 0.2581, 0, 0.7583], ["Cd", "2a", 0.5074, 0, 0.5137], ["Cd", "2a", 0.7488, 0, 0.2342], ["O", "2a", 0.0811, 0, 0.7308], ["O", "2a", 0.3088, 0, 0.4593], ["O", "2a", 0.549, 0, 0.1668], ["O", "2a", 0.8222, 0, 0.9148]], "relaxed_in": "r²SCAN", "starting_structure": "a calculated one from the Alexandria database"}, "ground_state": {"method": "r²SCAN", "program": "dft", "energy_above_hull_meV_per_atom": 121, "magnetic_order": "none"}, "notes_on_the_results": {"notes": ["The bands have a gap of 1.46 eV, against a gap of 1.46 eV without spin–orbit coupling.", "Within 0.3 eV of their bottom, the conduction bands have minima at Γ (one valley).", "The undoped values hang on the gap, and the coefficient above all on the assumption that electrons and holes have the same relaxation time. At 900 K they hold only for a perfect crystal, since a real one's defects can outnumber so few carriers. At 900 K the coefficient can be tens of μV/K off, since the sums count no state over 18 kT from the Fermi level. At 300 and 600 K the gap is too wide for the sums to give them.", "A null Seebeck coefficient at one doping is where the Fermi level would lie over 0.5 eV beyond the gap, which wasn't calculated.", "The remaining notes are on the crystal's structure and ground state.", "Another structure of this formula, one from OQMD in space group R-3m, lies 62 meV per atom below the crystal."]}, "run_times": {"this_property": ["r²SCAN+SOC single point with band energies, 3 runs (8 atoms, 80 k-points): from 11 s (bands at 42 k-points) to 14 s (bands at 112 k-points) on 16 vCPUs, summing to 37 s.", "BoltzTraP2, band interpolation and Boltzmann transport (8 atoms, 14 bands, 259 irreducible k-points): 12 s on 4 vCPUs (AMD EPYC).", "BoltzTraP2, band interpolation and search for valleys (8 atoms, 14 bands, 259 irreducible k-points): 5 s on 4 vCPUs (AMD EPYC).", "Together these used 11 vCPU-minutes."]}}